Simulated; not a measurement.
{"formula": "TaRhPt4", "space_group": "C2/m", "property": "relaxed structure and formation energy", "method": {"name": "r²SCAN", "program": "our DFT code", "known_error": "On alloys and other crystals with few anions or none in our tests, it missed measured formation enthalpies by 0.05 eV per atom and volumes by 1.5% on average. Its competing phases and elements may have used any of our builds. Put on one zero, their energies agreed within 0.13 meV per atom in nine of ten, but about one magnetic run in fifty ended in another state."}, "notes": ["A learned potential took the relaxation's first steps, and DFT finished it. No distortion of lower symmetry was looked for, except any that an order of spins or orbitals brings, so the crystal may be unstable against one.", "The values with spin–orbit coupling rest on a further run, with no atom moved. All the others leave it out. In our tests on six compounds, our DFT code and VASP differed by 0.01 eV per atom on average in the coupling's effect on the formation energy.", "The hull is built from a list of measured and predicted phases of these elements, in the same method. Most of those were relaxed by a learned potential and then loosely by DFT, which in a few left the potential's cell as it was.", "In our tests the cohesive energies of 22 transition metals missed by 0.4 eV per atom on average, and a compound carries its elements' errors in proportion.", "The states at the Fermi level are averaged over about 0.1 eV.", "A label such as Pt1 counts that element's sites, in the structure's order.", "The formation energy is relative to bcc Ta, fcc Rh and fcc Pt.", "Our list of phases has no other structure of this formula, so none was compared."], "values": {"formation_energy_eV_per_atom": -0.523, "energy_above_hull_meV_per_atom": 43, "cohesive_energy_eV_per_atom": 6.54, "band_gap_eV": 0.0, "states_at_fermi_level_per_eV_per_atom": 0.78, "unenhanced_sommerfeld_coefficient_mJ_per_K2_per_mol_of_atoms": 1.84, "density_g_per_cm3": 19.32, "volume_Å3_per_atom": 15.25, "magnetic_order": "none", "formation_energy_with_spin_orbit_eV_per_atom": -0.512, "band_gap_with_spin_orbit_eV": 0.0, "states_at_fermi_level_with_spin_orbit_per_eV_per_atom": 0.75, "dimensions_of_bonding": 3, "is_polar": false, "nearest_neighbours_Å": {"Pt–Pt": 2.76, "Rh–Pt": 2.76, "Ta–Pt": 2.77}, "neighbours": {"Ta": "10 Pt (4 at 2.77, 4 at 2.78 and 2 at 2.82 Å) and 2 Rh at 2.77 Å [cuboctahedron]", "Rh": "10 Pt (4 at 2.76, 4 at 2.78 and 2 at 2.82 Å) and 2 Ta at 2.77 Å [cuboctahedron]", "Pt1": "7 Pt at 2.76 to 2.81 Å, 2 Rh at 2.76 Å and 3 Ta (2 at 2.78 and 1 at 2.82 Å) [cuboctahedron]", "Pt2": "7 Pt at 2.76 to 2.81 Å, 2 Ta at 2.77 Å and 3 Rh (2 at 2.78 and 1 at 2.82 Å) [cuboctahedron]"}, "lowest_mixture_of_other_formulas": [{"formula": "TaRh2Pt6", "space_group": "P4_2/mnm", "share_of_atoms": 0.6, "formation_energy_eV_per_atom": -0.434, "structure_is_from": "Alexandria"}, {"formula": "TaPt3", "space_group": "P2_1/m", "share_of_atoms": 0.267, "formation_energy_eV_per_atom": -0.769, "structure_is_from": "the Materials Project"}, {"formula": "TaRhPt2", "space_group": "Cmcm", "share_of_atoms": 0.133, "formation_energy_eV_per_atom": -0.75, "structure_is_from": "our own calculations"}], "energy_above_that_mixture_meV_per_atom": 43}, "structure": {"cell": {"a": 4.832, "b": 8.393, "c": 4.795, "beta": 109.83}, "sites": [["Ta", "2a", 0, 0, 0], ["Rh", "2d", 0, 0.5, 0.5], ["Pt", "4g", 0, 0.3359, 0], ["Pt", "4h", 0, 0.1644, 0.5]], "relaxed_in": "r²SCAN", "before_relaxation": {"source": "a calculated one from the Alexandria database", "space_group": "C2/m", "cell": {"a": 4.875, "b": 8.444, "c": 4.839, "beta": 109.93}, "sites": [["Ta", "2a", 0, 0, 0], ["Rh", "2d", 0, 0.5, 0.5], ["Pt", "4g", 0, 0.3356, 0], ["Pt", "4h", 0, 0.1647, 0.5]]}}, "notes_on_the_results": {"notes": ["No lower state came from starting with parallel or opposed spins."]}, "run_times": {"relaxation_and_ground_state": ["The learned potential PET-MAD, first guess at the structure, which DFT may not use (6 atoms): 16 s on 4 vCPUs (AMD EPYC).", "Our DFT code, r²SCAN single point, 9 runs (6 atoms): from 7 s (360 k-points, light settings) to 20 s (972 k-points) on 4 vCPUs (AMD EPYC), summing to 1.9 min.", "Our DFT code, r²SCAN single point, 4 runs (12 atoms, spin-polarised, light settings): from 16 s (225 k-points) to 28 s (256 k-points) on 16 vCPUs, summing to 84 s.", "Our DFT code, r²SCAN relaxation, 2 runs (6 atoms): 13 s (972 k-points, 4 steps) and 20 s (8×8×8 k-mesh, 5 steps) on 16 vCPUs (AMD EPYC).", "Our DFT code, r²SCAN single point with band energies (6 atoms, 8×8×8 k-mesh, bands at 654 k-points): 12 s on 16 vCPUs (AMD EPYC).", "Our DFT code, r²SCAN single point with density of states (6 atoms, 6×6×6 k-mesh, 12×12×12 k-mesh for the density of states): 8 s on 16 vCPUs (AMD EPYC).", "Our DFT code, r²SCAN+SOC single point with density of states (6 atoms, 6×6×6 k-mesh, 12×12×12 k-mesh for the density of states): 29 s on 16 vCPUs (AMD EPYC).", "Together these used 53 vCPU-minutes."]}}